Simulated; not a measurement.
{"formula": "Ca(OH)2", "space_group": "P-3m1", "property": "the optical frequencies, with the atoms that move in each", "method": {"name": "lattice dynamics at Γ, starting from the crystal as relaxed in PBE", "program": "our DFT code", "run_in": "PBE", "as_run": ["Our DFT code calculated the vibrations at Γ by perturbation theory in PBE, for the relaxed crystal."], "in_general": "The harmonic frequencies at the zone centre of the primitive cell are calculated in the ground state's own method and magnetic order, for a metal or an insulator. They leave out the longitudinal shift, anharmonicity and the rest of the zone, so they can't show that a crystal is stable. Against 15 or more crystals' measurements, r²SCAN's and HSE06's highest frequency was typically 2 or 3% off, more if soft. Our DFT code gives the force constants, or VASP the forces on displaced atoms, from which our own scripts take them. The scripts impose the crystal's symmetry and the acoustic sum rule, and find the modes."}, "notes": ["Our DFT code calculated the vibrations at Γ by perturbation theory in PBE, for the relaxed crystal."], "structure": {"cell": {"a": 3.623, "c": 5.004}, "sites": [["Ca", "1a", 0, 0, 0], ["O", "2d", "1/3", "2/3", 0.2286], ["H", "2d", "1/3", "2/3", 0.4226]], "relaxed_in": "PBE", "starting_structure": "a measured one from the Crystallography Open Database"}, "values": {"lowest_optical_vibration_at_Γ_in_cm⁻¹": 235, "highest_vibration_at_Γ_without_the_longitudinal_shift_in_cm⁻¹": 3703}, "notes_on_the_results": {"notes": ["Optical vibrations at Γ in cm⁻¹, each with the element that has the largest share of its kinetic energy: 235 (×2, 99% O), 263 (×2, 56% O), 339 (51% O), 348 (94% O), 363 (×2, 97% H), 660 (×2, 99% H), 3684 (94% H), 3703 (94% H). In a polar crystal these are the transverse frequencies.", "Each element's frequency in cm⁻¹, if one of its atoms moved in every primitive cell, all in step, with the other atoms held, as a root mean square over sites and directions: Ca 199, O 572 and H 2115. That leaves out the forces between an atom and its own copies, the nearest 3.6 Å away, so an atom that moved alone could be far faster. The root mean square of all the frequencies at Γ, with the three acoustic ones as zero, is 1388 cm⁻¹."]}, "run_times": {"this_calculation": ["Our DFT code, PBE DFPT Γ-point phonons with their ground state (5 atoms, 240 k-points): 6 s on 4 vCPUs (Intel Xeon)."]}}